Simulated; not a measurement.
{"formula": "Y2PtGe", "space_group": "P2_1/m", "property": "plasma frequency and Fermi velocity", "method": {"name": "r²SCAN", "program": "The DFT code and BoltzTraP2 26.3.1", "known_error": "In our tests on 28 metals, its plasma frequencies missed the measured ones by 13% in the median and were mostly too high, most of all in the magnets Fe and FeSn, at 1.7 and 2.6 times the measured."}, "notes": ["BoltzTraP2 interpolated the bands from 2255 irreducible k-points. The sums over the Fermi surface are at 300 K, without spin–orbit coupling. The plasma frequency is Drude's, unscreened. All electrons are taken to have one mean free path λ, which isn't calculated. Correlations that make electrons heavier are left out."], "structure": {"cell": {"a": 5.796, "b": 4.296, "c": 7.825, "beta": 110.26}, "sites": [["Y", "2e", 0.2172, 0.25, 0.4419], ["Y", "2e", 0.226, 0.25, 0.9157], ["Pt", "2e", 0.6542, 0.25, 0.2894], ["Ge", "2e", 0.6741, 0.25, 0.7937]], "relaxed_in": "r²SCAN", "starting_structure": "a calculated one from the Alexandria database"}, "values": {"plasma_frequency_eV": 2.06, "rms_fermi_velocity_1e5_m_per_s": 4.63, "resistivity_times_mean_free_path_1e-16_ohm_m2": 57.0, "lowest_plasma_frequency_eV": 0.97, "highest_plasma_frequency_eV": 2.66, "resistivity_times_mean_free_path_along_best_axis_1e-16_ohm_m2": 36.9, "resistivity_times_mean_free_path_along_worst_axis_1e-16_ohm_m2": 199}, "ground_state": {"method": "r²SCAN", "program": "dft", "energy_above_hull_meV_per_atom": 0, "magnetic_order": "none"}, "notes_on_the_results": {"notes": ["The plasma frequency is 2.66 eV at 2° from c, 2.18 along b and 0.97 at 2° from the normal to the bc plane, with a root mean square of 2.06. On their own k-mesh, these sums have 0.17 states per eV and atom at the Fermi level.", "The resistivity times λ is 36.9 × 10⁻¹⁶ Ω m² at 3° from c, 48.9 along b and 199 at 3° from the normal to the bc plane, with a harmonic mean of 57.0."]}, "run_times": {"this_property": ["r²SCAN single point with band energies, 8 runs (8 atoms, 240 k-points): from 14 s (bands at 124 k-points) to 29 s (bands at 1,127 k-points) on 16 vCPUs (AMD EPYC), summing to 2.8 min.", "BoltzTraP2, band interpolation and Boltzmann transport, 4 runs (8 atoms, 5 bands): from 3 s (124 irreducible k-points) to 22 s (2,255 irreducible k-points) on 4 vCPUs (Intel Xeon), summing to 34 s.", "Together these used 47 vCPU-minutes."]}}